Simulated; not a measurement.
{"formula": "PbTe", "space_group": "Fm-3m", "property": "point defect", "of": {"defect": "Te vacancy"}, "method": {"name": "r²SCAN+rVV10 supercell at one k-point, searched from several starting structures in PBEsol, corrected for its size, and set against HSE06's band edges", "program": "VASP 6.6.1, with our DFT code for the band edges and the permittivity, and pydefect 0.10.1 for the correction", "known_error": "Seven anion vacancies' levels were 0.6 eV from measured ones on average; formation energies were 0.5 eV off for Schottky and Frenkel pairs, nearly all in halides, and a like calculation of neutral oxygen vacancies was 0.8 eV off."}, "notes": ["Charges from +2 to 0 were calculated, in a supercell of 54 atoms whose images lie 13.8 Å apart. There, at one mean-value k-point, away from Γ, VASP relaxed seven defect structures with PBEsol, and then, with r²SCAN+rVV10, the best at each charge that the defect held. A relaxation stops, often at its first step in the second functional, once it is predicted to gain under 4 meV more in the first or 8 meV in the second, and that gain is counted. One that runs out of steps may have up to 50 meV left. The size correction (after Kumagai and Oba) uses a static permittivity of over 200.", "The remaining notes are on the crystal's structure and ground state.", "The ground state's two gaps alone don't show whether spin–orbit coupling has inverted the bands.", "Without spin–orbit coupling, the gap in r²SCAN+rVV10 of a compound of Pb, Bi or Po can be far wider than the real one, as it is in PbTe and Bi₂Te₃.", "With spin–orbit coupling a gap in r²SCAN+rVV10 is usually too narrow, unless the bands are inverted, so it needn't be nearer the real one than the gap without."], "caution": "Some of these results are doubtful; see the notes after them.", "values": {"host_band_gap_eV": 1.15, "stable_charges": [2, 0], "further_charges_may_be_stable": true, "transition_levels": [{"charges": "+2/0", "above_valence_band_eV": 0.69, "below_conduction_band_eV": 0.46}], "formation_energy_with_fermi_level_at_valence_band_top_eV": {"+2": -0.01, "+1": 0.74, "0": 1.36}, "formation_energy_with_fermi_level_in_mid_gap_eV": 1.13, "growth_for_these_energies": {"favours_the_defect": "most", "chemical_potentials_from_elements_at_0_K_eV": {"Te": -0.98}, "in_equilibrium_with": ["elemental Pb"]}, "opposite_growth": {"chemical_potentials_from_elements_at_0_K_eV": {"Te": 0.0}, "in_equilibrium_with": ["elemental Te"], "adds_to_formation_energy_eV": 0.98}, "capture_of_a_carrier": {"charge_before": 0, "captures": "hole", "zero_phonon_line_eV": 0.62, "relaxation_energy_eV": 0.24, "mean_phonon_energy_meV": 7, "huang_rhys_factor": 36.6, "classical_barrier_to_nonradiative_capture_eV": 0.15, "emission_peak_if_radiative_eV": 0.38, "emission_width_at_300_K_eV": 0.26}}, "structure": {"cell": {"a": 6.491}, "sites": [["Pb", "4a", 0, 0, 0], ["Te", "4b", 0.5, 0.5, 0.5]], "relaxed_in": "r²SCAN+rVV10", "starting_structure": "a calculated one from the Materials Project"}, "ground_state": {"method": "r²SCAN+rVV10", "program": "our DFT code", "energy_above_hull_meV_per_atom": 0, "magnetic_order": "none"}, "notes_on_the_results": {"notes": ["Aligned by the mean electrostatic potential, HSE06's valence-band top lies 0.13 eV below r²SCAN+rVV10's, and its conduction-band bottom 0.01 eV above r²SCAN+rVV10's, whose gap is 1.02 eV with the supercell's settings. These values leave out spin–orbit coupling, which narrows the ground state's gap by 0.93 eV. Unless it is said below, a deep level stays put while those edges move, so its depth changes by that edge's shift.", "The level (+2/0) takes more than one electron at once, but there the charge +1 lies 0.07 eV higher, so near that a negative U isn't shown.", "At a charge of +2, its 6 nearest Pb (at first 3.25 Å away) move about 0.2 Å outwards. At a charge of 0, its 6 nearest Pb (at first 3.25 Å away) move by up to 0.1 Å outwards and 0.7 Å inwards.", "At a charge of 0 the defect can capture a hole from the valence-band top, which frees 0.62 eV. The atoms then move, by 11.4 amu^½ Å in mass-weighted distance, and give 0.24 eV to phonons, so the emission peaks at 0.38 eV. Of that relaxation, 0.06 eV is the correction for the cell's size, mostly for the ions' polarisation beyond it. The motion and its forces are only those within the cell. By the forces that set off that motion, the phonons' mean energy is 7 meV, and so the Huang–Rhys factor is 37. That makes the band 0.09 eV wide at half its height in the cold, and 0.26 eV at 300 K. The two states' parabolas cross 0.15 eV up, which is the classical barrier to capture without light. Any error in HSE06's gap passes into these energies. This capture is at the level (+1/0), 0.62 eV above the valence-band top and 0.53 eV below the conduction-band bottom. That isn't among the levels above, since the state at a charge of +1 misses being stable by 0.07 eV where it comes nearest. In that state, with one unpaired electron and 68% of the atoms' spin on five Pb and one Te, its 6 nearest Pb (at first 3.25 Å away) move about 0.05 Å outwards. Stiff modes rule the phonons' mean energy, so the Huang–Rhys factor is a lower bound. In our tests in GaN, this method's emission peaks were 0.15 to 0.9 eV too low.", "No run was made at a negative charge, since the search stops where PBEsol shows no level of the defect's own for more electrons, so such a state isn't ruled out.", "With the Fermi level at the conduction-band bottom, Pb on Te's site and a distant vacancy of Pb together cost 1.3 eV less, so there this vacancy may turn into such a pair.", "With the Fermi level less than 0.01 eV above the valence-band top its energy is below zero, so it would form until it had pushed the Fermi level back.", "The remaining notes are on the crystal's structure and ground state.", "The crystal's relaxation moved far from the starting structure.", "The crystal's relaxation began in space group Pnma with 8 atoms in the primitive cell, and ended within 0.03 Å of the higher symmetry of space group Fm-3m."]}, "run_times": {"this_property": ["Our DFT code, r²SCAN single point, 2 runs (2 atoms): 3 s (8×8×8 k-mesh) and 6 s (5×5×5 k-mesh) on 4 vCPUs (Intel Xeon).", "Our DFT code, r²SCAN single point with band energies, 3 runs (2 atoms): from 3 s (5×5×5 k-mesh, bands at 47 k-points) to 6 s (5×5×5 k-mesh, bands at 13 k-points) on 4 vCPUs, summing to 13 s.", "Our DFT code, HSE06 single point with band energies (2 atoms, 6×6×6 k-mesh, bands at 1 k-point): 8 s on 16 vCPUs (AMD EPYC).", "Our DFT code, r²SCAN DFPT Γ-point phonons, permittivity and Born charges with their ground state (2 atoms, 7×7×7 k-mesh, 11×11×11 k-mesh for the density and further k-points of its own for the field's response): 46 s on 4 vCPUs (AMD EPYC).", "Our DFT code, r²SCAN DFPT Γ-point phonons with their ground state (2 atoms, 11×11×11 k-mesh): 12 s on 4 vCPUs (AMD EPYC).", "pydefect, finite-size charge corrections, 8 runs: 2 to 3 s each on 4 vCPUs (AMD EPYC), summing to 18 s.", "Its runs, timed or not, include those on the perfect crystal, and any on an element, but not those behind its hull of competing phases."]}}